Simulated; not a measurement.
{"formula": "YPtAuZn", "space_group": "R3m", "property": "orbital make-up of the electronic states", "method": {"name": "r²SCAN, with Löwdin's projections of the states", "program": "our DFT code", "known_error": "In our tests on 61 crystals, our DFT code and VASP agreed within 0.05 eV on a centre and 1 point on a share nine times in ten, but another choice of orbitals often changes a share by 10 to 60% of itself, and typically moves a centre by 0.1 eV, or by 0.3 for an early metal's d and 0.7 for a metal's p."}, "notes": ["Our DFT code projects the states on free atoms' orbitals, made orthogonal by Löwdin's method, and our own script averages over energy, so counts and shares are approximate.", "A shell's centre is the mean energy of the middle 80% of its filled states, over all its element's atoms, and its marks are the means around their 10% and 90% points. Its count includes its share of the bonds, so a formally empty shell has one too.", "In our tests against measurement (in arXiv:1505.05245 and arXiv:2007.11150), r²SCAN put the d states of Zn and Cd 1.6 to 3.2 eV too high.", "Energies are from the Fermi level, and states are counted down to −12 eV, or −17 for Y 4d and Zn 3d. A shell may have gaps between its marks, so its centre is a mean and needn't be a level. Weight in a distant band can pull a mark far out, and the centre too.", "Densities of states are of both spins, and are converged to about 5%, except beside narrow peaks and in dips. Those at the Fermi level are averaged over about 0.1 eV, so beside a steep edge they take in its tail.", "The d shell of Y is wide enough to take in part of the neighbours' states, so its weight in the filled states and at the Fermi level can be too high.", "These states are calculated without spin–orbit coupling, which would split Au 5d and Pt 5d."], "caution": "Some of these results are doubtful; see the notes after them.", "structure": {"cell": {"a": 4.436, "c": 13.709}, "sites": [["Y", "3a", 0, 0, 0], ["Pt", "3a", 0, 0, 0.2159], ["Au", "3a", 0, 0, 0.7822], ["Zn", "3a", 0, 0, 0.5219]], "relaxed_in": "r²SCAN", "starting_structure": "a calculated one from the Alexandria database"}, "values": {"filled_shells": {"Y 4d": {"electrons_per_atom": 2.2, "centre_eV": -2.97, "lower_mark_eV": -6.3, "upper_mark_eV": -0.4}, "Pt 5d": {"electrons_per_atom": 9.2, "centre_eV": -3.31, "lower_mark_eV": -5.6, "upper_mark_eV": -2.2}, "Au 5d": {"electrons_per_atom": 9.7, "centre_eV": -5.11, "lower_mark_eV": -6.2, "upper_mark_eV": -3.2}, "Zn 3d": {"electrons_per_atom": 10.0, "centre_eV": -7.53, "lower_mark_eV": -7.8, "upper_mark_eV": -6.6}}, "states_at_the_fermi_level_per_eV_per_atom": 0.46, "mean_states_per_eV_per_atom_in_ranges_from_the_fermi_level": {"−1.5 to 0 eV": 0.34, "−0.3 to 0 eV": 0.39, "0 to 0.3 eV": 0.5, "0 to 1.5 eV": 0.48}, "shares_at_the_fermi_level_percent": {"Y 4d": 40, "Pt 5d": 9, "Au 5d": 3, "the rest": 47}, "states_at_the_fermi_level_per_eV_per_atom_of_its_element": {"Y 4d": 0.74, "Pt 5d": 0.17, "Au 5d": 0.054, "Zn 3d": 0.009}}, "ground_state": {"method": "r²SCAN", "program": "our DFT code", "energy_above_hull_meV_per_atom": 71, "magnetic_order": "none"}, "notes_on_the_results": {"notes": ["Within 1.5 eV of the Fermi level the density of states, per eV and atom and averaged over about 0.1 eV, is highest (0.54) at +0.45 eV. Within 1.5 eV of the Fermi level it is lowest (0.30) at −0.75 eV.", "The rest of the states lies in shells that aren't named, such as most elements' outer s, or in no orbital, as between the atoms. At the Fermi level it is so large that the named shells are a poor description. Most metals' empty p shells aren't projected on, so their neighbours' counts and shares take in part of that weight."]}, "run_times": {"this_property": ["Our DFT code, r²SCAN single point with density of states (4 atoms, 10×10×10 k-mesh, 18×18×18 k-mesh for the density of states): 57 s on 4 vCPUs (AMD EPYC)."]}}